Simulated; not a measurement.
{"formula": "SnGe4O9", "space_group": "C2", "property": "electric field gradients and quadrupole couplings", "method": {"name": "r²SCAN", "program": "dft", "known_error": "In our tests on 74 crystals, 83 quadrupole couplings of various elements lay typically 10% from the measured ones, and within 25% four times in five, though small ones can be far off."}, "notes": ["The gradients are for atoms at rest. Vzz is the tensor's principal value of largest size. A coupling is the size of eQVzz/h, for the isotope's tabulated quadrupole moment Q (Stone, IAEA, INDC(NDS)-0833, 2021). A site's number counts its element's sites in the structure's order.", "Spin–orbit coupling is left out, which can move the gradients at and beside Sn. In our tests it moved some heavy elements' by next to nothing, and Bi's in Bi₂Se₃ by over half.", "The remaining notes are on the crystal's structure and ground state.", "The gap in r²SCAN is typically 20 to 30% too narrow, by our tests."], "caution": "Some of these results are doubtful; see the notes after them.", "structure": {"cell": {"a": 7.385, "b": 11.504, "c": 4.645, "beta": 114.76}, "sites": [["Sn", "2a", 0, 0, 0], ["Ge", "2a", 0, 0.708, 0], ["Ge", "2b", 0, 0.5318, 0.5], ["Ge", "4c", 0.2198, 0.3108, 0.3185], ["O", "2a", 0, 0.2709, 0], ["O", "4c", 0.1059, 0.8385, 0.8445], ["O", "4c", 0.1307, 0.5981, 0.8642], ["O", "4c", 0.1983, 0.4434, 0.4966], ["O", "4c", 0.22, 0.7045, 0.3933]], "relaxed_in": "r²SCAN", "starting_structure": "a calculated one from the Open Quantum Materials Database"}, "values": {"sites": {"Sn": {"Vzz_1e21_V_per_m2": -16.2, "asymmetry": 0.38}, "Ge1": {"Vzz_1e21_V_per_m2": -3.41, "asymmetry": 0.08, "isotope": "73Ge", "quadrupole_coupling_size_MHz": 16.2, "highest_NQR_line_MHz": 2.69}, "Ge2": {"Vzz_1e21_V_per_m2": -11.1, "asymmetry": 0.33, "isotope": "73Ge", "quadrupole_coupling_size_MHz": 52.8, "highest_NQR_line_MHz": 8.72}, "Ge3": {"Vzz_1e21_V_per_m2": -7.25, "asymmetry": 0.38, "isotope": "73Ge", "quadrupole_coupling_size_MHz": 34.4, "highest_NQR_line_MHz": 5.66}, "O1": {"Vzz_1e21_V_per_m2": 14.0, "asymmetry": 0.33, "Vzz_axis": "at 15° to its shortest bond (to Ge)", "isotope": "17O", "quadrupole_coupling_size_MHz": 8.68, "highest_NQR_line_MHz": 2.55}, "O2": {"Vzz_1e21_V_per_m2": -10.6, "asymmetry": 0.68, "Vzz_axis": "at 88° to its shortest bond (to Ge)", "isotope": "17O", "quadrupole_coupling_size_MHz": 6.59, "highest_NQR_line_MHz": 1.84}, "O3": {"Vzz_1e21_V_per_m2": 10.4, "asymmetry": 0.84, "Vzz_axis": "at 19° to its shortest bond (to Ge)", "isotope": "17O", "quadrupole_coupling_size_MHz": 6.43, "highest_NQR_line_MHz": 1.74}, "O4": {"Vzz_1e21_V_per_m2": 11.1, "asymmetry": 0.81, "Vzz_axis": "at 22° to its shortest bond (to Ge)", "isotope": "17O", "quadrupole_coupling_size_MHz": 6.89, "highest_NQR_line_MHz": 1.88}, "O5": {"Vzz_1e21_V_per_m2": 12.0, "asymmetry": 0.54, "Vzz_axis": "at 20° to its shortest bond (to Ge)", "isotope": "17O", "quadrupole_coupling_size_MHz": 7.4, "highest_NQR_line_MHz": 2.11}}}, "ground_state": {"method": "r²SCAN", "program": "dft", "energy_above_hull_meV_per_atom": 73, "magnetic_order": "none"}, "notes_on_the_results": {"notes": ["By Löwdin's projections, O1's p orbital along the axis of Vzz holds 1.48 electrons, and the two across it 1.81 each on average; O4's p orbital along the axis of Vzz holds 1.51 electrons, and the two across it 1.78 each on average; O5's p orbital along the axis of Vzz holds 1.48 electrons, and the two across it 1.79 each on average. These counts move charge from anions to cations, so they compare only between sites with like neighbours, and to about 0.03 electron. In our tests such counts followed large changes of a gradient, but not always those of about 10%.", "Where the asymmetry is near 1, Vzz's sign and axis say little."]}, "run_times": {"this_property": ["r²SCAN single point with electric field gradients (14 atoms, 224 k-points): 24 s on 4 vCPUs (AMD EPYC).", "r²SCAN single point (14 atoms, 224 k-points): 32 s on 4 vCPUs (AMD EPYC).", "Together these used 3.7 vCPU-minutes."]}}